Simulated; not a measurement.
{"formula": "Ni8Pt2Zn", "space_group": "C2/m", "property": "plasma frequency and Fermi velocity", "method": {"name": "r²SCAN", "program": "The DFT code and BoltzTraP2 26.3.1", "known_error": "In our tests on 28 metals, its plasma frequencies missed the measured ones by 13% in the median and were mostly too high, most of all in the magnets Fe and FeSn, at 1.7 and 2.6 times the measured."}, "notes": ["BoltzTraP2 interpolated the bands from 9898 irreducible k-points. The sums over the Fermi surface are at 300 K, without spin–orbit coupling. The plasma frequency is Drude's, unscreened. All electrons are taken to have one mean free path λ, which isn't calculated. Correlations that make electrons heavier are left out.", "These are the figures of the magnetic order that is given, and can change much with that order.", "The remaining notes are on the crystal's structure and ground state.", "r²SCAN can give a metal moments that are too large, or that the real one lacks, and can choose the wrong order."], "structure": {"cell": {"a": 12.955, "b": 3.62, "c": 5.712, "beta": 106.12}, "sites": [["Ni", "4i", 0.0862, 0, 0.4525], ["Ni", "4i", 0.1768, 0, 0.9102], ["Ni", "4i", 0.3669, 0, 0.8238], ["Ni", "4i", 0.458, 0, 0.2746], ["Pt", "4i", 0.2764, 0, 0.353], ["Zn", "2a", 0, 0, 0]], "relaxed_in": "r²SCAN", "starting_structure": "a calculated one from the Alexandria database"}, "values": {"plasma_frequency_eV": 4.48, "rms_fermi_velocity_1e5_m_per_s": 3.19, "resistivity_times_mean_free_path_1e-16_ohm_m2": 11.0, "lowest_plasma_frequency_eV": 4.22, "highest_plasma_frequency_eV": 4.64, "resistivity_times_mean_free_path_along_best_axis_1e-16_ohm_m2": 9.41, "resistivity_times_mean_free_path_along_worst_axis_1e-16_ohm_m2": 12.2, "spin_polarisation_of_current_percent": 62}, "ground_state": {"method": "r²SCAN", "program": "dft", "energy_above_hull_meV_per_atom": 62, "magnetic_order": "ferromagnetic"}, "notes_on_the_results": {"notes": ["The plasma frequency is 4.64 eV at 9° from a, 4.56 along b and 4.22 at 9° from the normal to the ab plane, with a root mean square of 4.48.", "The resistivity times λ is 9.41 × 10⁻¹⁶ Ω m² along b, 11.8 at 9° from the normal to the bc plane and 12.2 at 9° from c, with a harmonic mean of 11.0.", "The mean plasma frequency is 4.03 eV for the majority spin and 1.95 eV for the minority spin, which add in squares. In these sums the two spins have 0.15 and 0.73 states per eV and atom, with root-mean-square velocities of 6.97 and 1.52 × 10⁵ m/s. With one relaxation time, the current's spin polarisation is 62%, in favour of the majority spin."]}, "run_times": {"this_property": ["r²SCAN single point with band energies, 47 runs (11 atoms, 768 k-points, spin-polarised): from 25 s (bands at 168 k-points) to 3.4 min (bands at 372 k-points) on 16 vCPUs, summing to 55 min.", "BoltzTraP2, band interpolation and Boltzmann transport, 3 runs (11 atoms): from 22 s (19 bands, 168 irreducible k-points) to 34 s (20 bands, 1,217 irreducible k-points) on 4 vCPUs (AMD EPYC), summing to 87 s.", "BoltzTraP2, band interpolation and Boltzmann transport, 2 runs (11 atoms, 20 bands): 59 s (3,724 irreducible k-points) and 4.7 min (9,898 irreducible k-points) on 32 vCPUs (Intel Xeon).", "Together these used 18 vCPU-hours."]}}